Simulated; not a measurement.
{"formula": "Nb4NiC2", "space_group": "Cmcm", "property": "optical response and colour of a metal", "method": {"name": "r²SCAN", "program": "dft", "known_error": "In our tests on 21 metals, its reflectance near 633 nm missed the measured one by 4 percentage points in the median, but by 19 to 28 in copper, TiN and AuAl₂, and in an earlier test by 38 in VN."}, "notes": ["The spectrum is that of independent particles, without local fields or spin–orbit coupling. The free electrons' damping isn't calculated, but taken as 0.1 eV. The transitions between bands are smeared by 0.1 eV, and their lifetimes, which would smooth peaks and dips, are left out.", "A reflectance is a flat surface's at normal incidence, and the colour is that of its mirror reflection in daylight. They and ε are means over polarisations. The film is free-standing and has that mean ε, and the sunlight is AM1.5G. The sphere is far smaller than the wavelength, and a value for a range is a mean over photon energy.", "The lowest plasmon is taken as the first energy at which ε₁ rises through zero with an ε₂ under 2, or under 5 if that zero is sharp. The strongest peak of energy loss can lie far higher. Over 8 eV ε₁ often grazes zero, so the plasmon can be many eV wide, and another zero could have counted. Its energy hasn't been tested against measurement."], "structure": {"cell": {"a": 3.214, "b": 10.491, "c": 11.159}, "sites": [["Nb", "4a", 0, 0, 0], ["Nb", "4c", 0, 0.4285, 0.25], ["Nb", "8f", 0, 0.2659, 0.609], ["Ni", "4c", 0, 0.1104, 0.25], ["C", "8f", 0, 0.3648, 0.0633]], "relaxed_in": "r²SCAN", "starting_structure": "a calculated one from the Alexandria database"}, "values": {"unscreened_plasma_energy_of_free_electrons_eV": 2.85, "least_unscreened_plasma_energy_over_polarisations_eV": 2.23, "polarisation_of_plasmon_and_onset": "along a", "lowest_plasmon_eV": 20.88, "interband_onset_eV": null, "reflectance_percent": {"450 nm": 49, "550 nm": 51, "633 nm": 54, "650 nm": 54}, "permittivity_at_633_nm": {"ε1": 2.3, "ε2": 23}, "interband_ε2": {"0.5 eV": 87, "0.75 eV": 55, "1 eV": 44, "1.25 eV": 29, "1.5 eV": 25, "2 eV": 22, "3 eV": 18, "5 eV": 11}, "colour_CIELAB": {"L*": 77, "a*": 2, "b*": 2, "C*": 3}, "sunlight_absorbed_by_an_opaque_piece_percent": 43, "daylight_through_a_10_nm_film_percent": 23, "width_of_hyperbolic_range_eV": 0.0, "absorption_of_a_small_sphere_in_water_um2_per_um3": {"400 to 700 nm": 12, "700 to 1350 nm": 4.7}, "mean_interband_ε2_from_800_to_2500_nm": 44}, "ground_state": {"method": "r²SCAN", "program": "dft", "energy_above_hull_meV_per_atom": 21, "magnetic_order": "none"}, "notes_on_the_results": {"notes": ["The free electrons' plasma energy is 2.85 eV (3.6 along a, 2.2 along b and 2.6 along c). The plasmon is given for light polarised along a, where the crystal conducts best. That polarisation's ε₁ first rises through zero at 1.65 eV, but with an ε₂ of 19 that is too damped to count as a plasmon. The lowest zero that is sharp, or has little loss, is the plasmon at 20.88 eV.", "For light polarised along a, the ε₂ of the transitions between bands is already over 1 at 0.3 eV, the lowest energy that is looked at, so no onset is given. A clear window, in which it stays under 1 just above the plasmon, is looked for only where the plasmon lies under 5 eV.", "At 633 nm, depending on the polarisation, it reflects 51% along a, 54% along b and 58% along c, a contrast of 7 points.", "The absorption of a small sphere of it in water has no strong, clear peak between 0.5 and 5 eV, but rises to 44 μm² per μm³ by 5 eV. The sphere's plasmon needs ε₁ near −3.5 and a small ε₂.", "From 0.3 eV, the lowest energy that is looked at, to 1.64 eV, ε₁ is negative for one polarisation and positive for another, and that is the widest of several such stretches. But to count as hyperbolic it has to be larger in size than ε₂ in both, and no such range is 0.05 eV wide. Within that stretch it comes nearest at 1.35 eV, where ε is −9.4 + 24i along a, −0.54 + 26i along b and 10 + 27i along c."]}, "run_times": {"this_property": ["r²SCAN single point with independent-particle optics (14 atoms, 324 k-points, 189 bands, k·p interpolation between the k-points): 3.9 min on 4 vCPUs (AMD EPYC)."]}}